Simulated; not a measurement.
{"fragment": "Al(C2H5)I", "formula": "AlC2H5I", "face": "θ-CuAl₂(001)", "about": "Part of a network of reactions for the thermal atomic layer deposition of CuAl2 on itself. The slab was cut from the crystal at rev-vdW-DF2's lattice (a = 6.044, c = 4.870 Å), and is 7.1 Å thick, with its lowest 55% of atoms held and Al outermost. In rev-vdW-DF2 it had the lowest surface energy of 29 endings of 9 low-index faces that aren't polar, each in its smallest cell, at chemical potentials midway between those of the film's equilibria with its two neighbouring solids. In rev-vdW-DF2's tests of this slab with Cl, CO and an adatom, a finer k-mesh than the energies' moved an energy of adsorption by up to 0.07 eV (5.8%), a wider cell (where the site was the same) by 0.02 eV (1.8%), and more held layers by 0.10 eV (8.0%), where the percentages are of those energies' mean size. The film is taken to be this form of the crystal, though it may grow in another, or be amorphous.", "method": "Plane-wave PAW DFT. rev-vdW-DF2 made the structures and vibrations, from starts that learned potentials proposed, and r²SCAN+rVV10, optB88-vdW and RPBE are single points on those structures. optB88-vdW is close kin to rev-vdW-DF2, so their agreement shows little, and RPBE has no dispersion, so it binds large fragments too weakly. A star marks what is adsorbed. Each fragment is alone in its cell on a clean face, where a film that grows is crowded and rough. Energies are electronic, with no zero-point energy unless they say so. The slab is Al64Cu24, with its lowest 48 atoms held, in a cell of 1.46 nm² by 25 Å, with a dipole correction. Its k-mesh is 3×3 for structures and 3×3 for energies, which are extrapolated from a Gaussian smearing of 0.2 eV. Each energy had a search for lower electronic states. rev-vdW-DF2's also tested for a magnet, and the other methods have spin only where it found one. Free molecules and solids were relaxed in rev-vdW-DF2 too, in cells and meshes of their own, and each method has one cutoff for them and the slab. Atoms count as bonded within 1.22 times the sum of their covalent radii plus 0.1 Å, and hollows of different stacking aren't told apart. Wavenumbers are with the slab held still, so by the reduced mass the stretch of a bond to one of its atoms is too low, by up to about half where that atom is much the lighter.", "search": "The learned potential PET-MAD relaxed 112 starts, which were made by docking it at random sites. It then tried 64 changes to the lowest. Another learned potential relaxed 144 more starts. DFT relaxed 5 of the proposed structures.", "known_errors": ["Against 9 binding energies of H, O and small molecules on Ru, Rh and Ir, derived from measurements, the mean absolute error was 0.33 eV (29% of the mean size) in rev-vdW-DF2, 0.49 (43%) in r²SCAN+rVV10, 0.33 (29%) in optB88-vdW and 0.29 (25%) in RPBE. In rev-vdW-DF2, all of them were too strong. RPBE's error is mostly that of NH₃ and two alkanes, which it binds too weakly or not at all. In rev-vdW-DF2, 7 differences between them of over 0.2 eV (0.61 on average) were 25% off, and 100% had the right sign. So rev-vdW-DF2 missed our pass mark (0.2 eV and 25%, with differences under 50% off and 85% right in sign). Trends between faces are barely tested. No measured case had a halogen, a precursor or a large ligand, or was on Mo or a compound.", "In all 26 whole reactions that were checked against tabulated enthalpies (of metal halides, carbonyls and RuO₄), all four methods put the way from the gaseous precursor to the film too far uphill, by a mean 1.6 to 1.9 eV a molecule (47% to 57% of the mean size). Their spread doesn't show this error, and how it's shared among the steps is unknown.", "A random 75 early fragments were searched again, about three times as hard and from another seed. In rev-vdW-DF2 that found a state over 0.1 eV lower (3% of a mean formation energy) in 6 of them, by at most 0.8 eV. The larger ones among them had had about 50 to 65 starts on PET-MAD, where later ones have 112."], "first_starts_that_became_something_else_on_PET-MAD": {"AlI* + C2H5*": 5, "Al(C2H5)* + I*": 1}, "formation_energy_eV": {"reaction": "Al(solid) + 2 CH4(g) + HI(g) → Al(C2H5)I* + 2 H2(g)", "rev-vdW-DF2": -0.75, "r²SCAN+rVV10": -0.63, "optB88-vdW": -1.02, "RPBE": 0.03, "range": "1.05 eV, 173% of their mean size (0.39 eV without RPBE)", "signs": "too near zero to tell"}, "in_rev-vdW-DF2": {"bonded": "Al to 2 Al; I to 1 Al", "bonds_to_the_slab_Å": {"Al1–Al(s)": [2.61, 2.61], "I9–Al(s)": [2.8]}, "own_bonds_Å": {"Al1–C2": 1.99, "C2–H3": 1.1, "C2–H4": 1.1, "C2–C5": 1.53, "C5–H6": 1.1, "C5–H7": 1.1, "C5–H8": 1.1, "Al1–I9": 2.72}, "bader_charge_e": 0.08, "bader_charges_e": {"Al1": 1.53, "C2": -0.65, "H3": -0.01, "H4": -0.01, "C5": 0.03, "H6": -0.03, "H7": -0.03, "H8": -0.01, "I9": -0.74}, "work_function_eV": {"clean": 4.06, "with_it": 4.22}, "largest_move_of_a_slab_atom_Å": 0.56, "poses_and_their_eV_above_it_on_the_structures_mesh": [["Al to 2 Al; I to 1 Al", 0.0], ["Al to 4 Al and 1 Cu; I to 1 Al", 0.18]], "structure_Å": "Al1 0.00 0.00 2.24; C2 0.74 0.78 3.91; H3 -0.11 1.15 4.50; H4 1.18 -0.04 4.49; C5 1.77 1.90 3.70; H6 2.65 1.55 3.14; H7 1.35 2.75 3.14; H8 2.14 2.30 4.66; I9 -1.85 -1.86 2.96; Al(s) 1.21 -1.29 0.32; Al(s) -1.29 1.21 0.32; Al(s) -2.15 -2.15 0.19"}, "run_times": ["a search for a fragment's poses with the learned potential PET-MAD (97 atoms): 443 s on 16 vCPUs (Intel Xeon).", "relaxations with a learned potential, and not DFT (97 atoms): 67 s on one shared H100.", "rev-vdW-DF2 relaxation of a slab, 6 runs (88 to 97 atoms): 45 to 454 s each on 16 vCPUs (AMD EPYC).", "rev-vdW-DF2 single point on a slab, with a search for lower electronic states, 3 runs (88 to 97 atoms): 29 to 243 s each on 16 vCPUs (AMD EPYC).", "r²SCAN+rVV10 single point on a slab, with a search for lower electronic states, 2 runs (88 to 97 atoms): 112 to 150 s each on 16 vCPUs (AMD EPYC).", "optB88-vdW single point on a slab, with a search for lower electronic states, 2 runs (88 to 97 atoms): 32 to 55 s each on 16 vCPUs (AMD EPYC).", "RPBE single point on a slab, with a search for lower electronic states, 2 runs (88 to 97 atoms): 34 s each on 16 vCPUs (AMD EPYC).", "rev-vdW-DF2 force constants of an adsorbate by finite differences in the DFT code, 2 runs (97 atoms): 617 to 814 s each on 16 vCPUs (AMD EPYC)."]}